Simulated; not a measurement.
{"material": "Fd-3m SrPd₂(110) on Fd-3m TiW(110) [bcc (110)]", "family": "joints between two conductors", "design": {"substrate": "TiW", "film": "SrPd2", "fit": 1}, "method": "One abrupt interface between two stoichiometric slabs in vacuum, at 0 K, with the film strained to the substrate. Indices are on the axes of each space group's standard setting. Each crystal was relaxed beforehand in r²SCAN+rVV10 in VASP. The learned potential PET-MAD ranked its faces and endings, and with D3 chose the arrangement, and but for magnetic metals and some other magnets set the film's thinning and inner displacements and each slab's far face, which DFT holds as they are. r²SCAN+rVV10 in our DFT code (PAW, 480 eV, dipole correction) relaxed up to 6 Å on each side of the interface, and the same atoms of each slab alone, for up to three pairs of endings. The values are those of the pair with the highest work of separation less the cost of its two cuts, which is the potential's less what the bare slabs gain in DFT.", "check_against_measurements": {"summary": "The works were compared with published values for 30 pairs. The 6 pairs of solid elements, whose values rest on estimated surface energies, were 0.27 J/m² off (root mean square), but the 24 of a metal on a carbide, nitride or boride, mostly measured as liquid drops and then raised by 28% (the median by which the solid metals' calculated surface energies exceed their liquids' measured surface tensions), were 1.3 J/m² too high on average, and their differences hardly beat predicting none (1.15 against 1.26 J/m²). The work functions of 41 faces, nearly all of elements, were 0.31 eV off, and 0.11 eV too low on average. Works between other compounds, and the distance, are unchecked. About a fifth of the library was added after this comparison: most of its magnets, ordered alloys and semimetals, every crystal of over 24 atoms, and those with Pr, Nd or a noble gas.", "properties": {"work of separation": {"bar": "missed, with an error in a change of 1.18 J/m², against a bar of 0.45 and 1.44 for predicting no change", "least_change_taken_as_resolved": "1.45 J/m²"}, "contact potential": {"bar": "missed, with an error in a change of 0.41 eV, against a bar of 0.30 and 0.82 for predicting no change", "least_change_taken_as_resolved": "0.45 eV"}}}, "warnings": ["TiW is a small ordered cell, which stands for a crystal whose mixed atoms are usually disordered.", "Nothing tests how far the two crystals would react in time, or whether this interface could be grown. Other faces, endings or oxygen contents can give very different values."], "substrate": {"formula": "TiW", "space_group": "Fd-3m", "lattice_lengths_A": [6.341, 6.341, 6.341], "face": "(110)", "cells_in_the_ending": 1, "outer_planes_before_relaxing": "Ti₂W₂, Ti₂W₂ at 2.2 Å", "on_the_relaxed_bare_face": "each element's outermost atom lies at a depth of 0.0 Å for Ti and 0.2 Å for W", "bare_work_function_eV": 4.63}, "film": {"formula": "SrPd2", "space_group": "Fd-3m", "lattice_lengths_A": [7.834, 7.834, 7.834], "face": "(110)", "cells_in_the_ending": 1, "outer_planes_before_relaxing": "Pd₂, Sr₂Pd₂ at 1.4 Å, Pd₂ at 2.8 Å", "on_the_relaxed_bare_face": "each element's outermost atom lies at a depth of 0.0 Å for Pd and 0.9 Å for Sr", "note": "The lattice lengths are the unstrained crystal's, and the bare levels the strained film's.", "bare_work_function_eV": 3.85}, "fit": "2 cells of SrPd₂(110) on 3 of TiW(110), with [001] along [1-1-2], in 85.3 Å² and 132 atoms; the film is strained by −0.9% and −0.9% in the plane and +1.1% along its normal", "values": {"work_of_separation_J_per_m2": 3.41, "shortest_distance_across_A": 2.38, "contact_potential_eV": -0.78}, "standard_errors": {}, "definitions": {"work_of_separation_J_per_m2": "The energy to part the interface into two relaxed slabs, with the film still strained.", "shortest_distance_across_A": "The shortest distance between an atom of the substrate and one of the film.", "contact_potential_eV": "The film's work function less the substrate's, on the bare faces that join."}, "search": ["the learned potential PET-MAD, with D3's dispersion, relaxed 30 placings of 3 pairs of endings, and has a work of separation of 3.64 J/m² for this one", "TiW ends, before relaxing and in one cell of its face, in Ti₂W₂, Ti₂W₂ at 2.2 Å", "SrPd₂ ends, before relaxing and in one cell of its face, in Pd₂, Sr₂Pd₂ at 1.4 Å, Pd₂ at 2.8 Å", "TiW's indices are on its ordered cell's axes, and its (110) is the (110) face of its parent bcc"], "other_endings": ["in the same DFT with SrPd₂ ending in Pd, Sr₂Pd₂ at 1.4 Å, Pd₂ at 2.8 Å (the cut goes through a plane of Pd₂, and leaves it partly filled, with Pd), which ranks 0.41 J/m² behind: contact potential −1.12 eV and work of separation 2.96 J/m², with a bare work function of 3.51 eV for SrPd₂ and Pd–Ti nearest across (its joined cell's furthest atom, of Pd, moved 0.66 Å)", "in the same DFT with SrPd₂ ending in Sr₂Pd₂, Pd₂ at 1.4 Å, Sr₂Pd₂ at 2.8 Å, which ranks 0.86 J/m² behind: contact potential −1.78 eV and work of separation 2.54 J/m², with a bare work function of 2.85 eV for SrPd₂ and Pd–Ti nearest across (its joined cell's furthest atom, of Ti, moved 0.40 Å)"], "bonding": "shortest distance across 2.38 Å (Pd–Ti, the film's atom first); contacts within 1.17 times their covalent radii and 0.7 Å of both atoms' shortest: Pd–Ti 16.4 per nm² at 2.38–3.04 Å, Pd–W 16.4 per nm² at 2.50–3.23 Å, Sr–Ti 3.5 per nm² at 3.39–3.52 Å, Sr–W 3.5 per nm² at 3.48–3.63 Å", "structure": {"cell_A": [[4.484, 6.341, 0.0], [-8.968, 6.341, 0.0], [0.0, 0.0, 40.32]], "symbols": "Ti Ti W W Ti Ti W W Ti Ti W W Ti Ti W W Ti Ti W W Ti Ti W W Ti Ti W W Ti Ti W W Ti Ti W W Ti Ti W W Ti Ti W W Ti Ti W W Ti Ti W W Ti Ti W W Ti Ti W W Ti Ti W W Ti Ti W W Ti Ti W W Sr Sr Pd Pd Pd Pd Sr Sr Pd Pd Pd Pd Sr Sr Pd Pd Pd Pd Sr Sr Pd Pd Pd Pd Sr Sr Pd Pd Pd Pd Sr Sr Pd Pd Pd Pd Sr Sr Pd Pd Pd Pd Sr Sr Pd Pd Pd Pd Sr Sr Pd Pd Pd Pd Sr Sr Pd Pd Pd Pd", "substrate_atoms": 72, "positions_from_the_learned_potential_A": [[-4.48, 11.12, 7.39], [-2.24, 9.49, 7.39], [-2.24, 6.34, 7.57], [-4.48, 7.92, 7.57], [-2.24, 7.93, 9.67], [-4.48, 6.34, 9.67], [-4.49, 9.52, 9.63], [-2.24, 11.09, 9.63], [-4.48, 11.1, 11.89], [-2.24, 9.51, 11.89], [-2.24, 6.34, 11.89], [-4.48, 7.93, 11.89], [-2.24, 7.93, 14.15], [-4.48, 6.35, 14.13], [-4.48, 9.51, 14.12], [-6.72, 4.76, 14.13], [-4.49, 11.1, 16.35], [-2.24, 9.52, 16.39], [-2.23, 6.34, 16.41], [-4.47, 7.91, 16.39], [-2.24, 7.94, 18.64], [-4.45, 6.22, 18.57], [-4.48, 9.55, 18.53], [-2.27, 11.11, 18.57], [0.0, 4.78, 7.39], [-6.72, 9.49, 7.39], [-6.72, 6.34, 7.57], [-0.0, 1.57, 7.57], [-6.73, 7.93, 9.67], [-4.48, 12.68, 9.67], [-0.0, 3.18, 9.63], [2.24, 4.75, 9.63], [0.0, 4.76, 11.89], [2.24, 3.17, 11.89], [-6.73, 6.34, 11.89], [0.0, 1.59, 11.89], [-6.72, 7.93, 14.14], [-4.48, 12.68, 14.12], [0.01, 3.17, 14.11], [2.25, 4.76, 14.13], [0.01, 4.77, 16.35], [-6.71, 9.49, 16.39], [-6.72, 6.34, 16.41], [0.01, 1.57, 16.34], [-6.69, 7.89, 18.72], [-0.02, 0.08, 18.54], [0.03, 3.11, 18.47], [2.25, 4.73, 18.52], [-4.48, 4.78, 7.39], [-2.24, 3.15, 7.39], [2.24, 6.34, 7.57], [-0.0, 7.92, 7.57], [-2.24, 1.59, 9.67], [-0.0, 6.34, 9.67], [-4.49, 3.18, 9.63], [-2.24, 4.75, 9.63], [-4.48, 4.76, 11.89], [-2.24, 3.17, 11.89], [2.24, 6.34, 11.89], [-0.0, 7.93, 11.89], [-2.24, 1.59, 14.15], [0.01, 6.35, 14.13], [0.0, 9.51, 14.11], [-2.23, 4.76, 14.13], [-4.48, 4.77, 16.31], [-2.23, 3.18, 16.39], [2.24, 6.35, 16.41], [0.0, 7.93, 16.39], [-2.26, 1.64, 18.7], [0.01, 6.32, 18.65], [-4.49, 3.28, 18.48], [-2.2, 4.74, 18.54], [-2.62, 9.78, 32.93], [-6.33, 9.3, 32.92], [0.01, 1.61, 32.53], [-6.72, 6.36, 32.53], [-4.54, 11.81, 31.48], [0.08, 4.08, 31.48], [-7.27, 7.96, 29.93], [-1.68, 1.59, 29.93], [-4.47, 9.53, 30.04], [2.25, 4.78, 30.04], [-4.45, 7.18, 28.59], [-4.5, 11.88, 28.59], [1.69, 6.37, 27.22], [-6.16, 9.52, 27.21], [0.01, 1.61, 27.21], [-6.72, 6.36, 27.21], [-4.48, 11.91, 25.81], [-4.48, 7.16, 25.81], [-7.28, 7.94, 24.46], [-6.16, 4.79, 24.48], [-4.47, 9.54, 24.39], [2.25, 4.78, 24.41], [-4.61, 7.05, 23.06], [-4.35, 12.03, 23.07], [-2.57, 9.65, 21.73], [-6.38, 9.45, 21.73], [0.03, 1.6, 20.79], [-6.7, 6.36, 21.05], [-4.56, 11.42, 20.52], [-4.38, 7.67, 20.5], [1.86, 6.61, 32.93], [-1.84, 6.13, 32.92], [-4.48, 4.78, 32.53], [-2.23, 3.19, 32.53], [-0.06, 8.64, 31.48], [-4.41, 7.25, 31.48], [-2.79, 4.79, 29.93], [-6.17, 4.76, 29.93], [0.01, 6.36, 30.04], [-2.23, 7.95, 30.04], [0.03, 4.01, 28.59], [-0.01, 8.71, 28.59], [-2.79, 9.54, 27.22], [-1.68, 6.35, 27.21], [-4.47, 4.78, 27.21], [-2.23, 3.19, 27.21], [0.01, 8.74, 25.81], [0.01, 3.98, 25.81], [-2.82, 4.76, 24.49], [-1.66, 1.63, 24.49], [0.0, 6.36, 24.4], [-2.24, 7.95, 24.4], [-0.13, 3.89, 23.09], [0.14, 8.83, 23.07], [1.91, 6.47, 21.78], [-1.93, 6.2, 21.75], [-4.49, 4.76, 20.87], [-2.24, 3.17, 20.93], [-0.13, 8.18, 20.52], [0.12, 4.51, 20.55]], "relaxed_positions_A": [[-4.48, 11.12, 7.39], [-2.24, 9.49, 7.39], [-2.24, 6.34, 7.57], [-4.48, 7.92, 7.57], [-2.24, 7.93, 9.67], [-4.48, 6.34, 9.67], [-4.49, 9.52, 9.63], [-2.24, 11.09, 9.63], [-4.48, 11.1, 11.89], [-2.24, 9.51, 11.89], [-2.24, 6.34, 11.89], [-4.48, 7.93, 11.89], [-2.25, 7.92, 14.15], [-4.48, 6.35, 14.14], [-4.49, 9.51, 14.12], [-6.73, 4.75, 14.12], [-4.48, 11.1, 16.35], [-2.25, 9.52, 16.38], [-2.23, 6.34, 16.38], [-4.48, 7.91, 16.38], [-2.26, 7.97, 18.63], [-4.47, 6.21, 18.56], [-4.49, 9.56, 18.53], [-2.27, 11.09, 18.54], [0.0, 4.78, 7.39], [-6.72, 9.49, 7.39], [-6.72, 6.34, 7.57], [-0.0, 1.57, 7.57], [-6.73, 7.93, 9.67], [-4.48, 12.68, 9.67], [-0.0, 3.18, 9.63], [2.24, 4.75, 9.63], [0.0, 4.76, 11.89], [2.24, 3.17, 11.89], [-6.73, 6.34, 11.89], [0.0, 1.59, 11.89], [-6.72, 7.92, 14.14], [-4.47, 12.69, 14.14], [0.0, 3.17, 14.11], [2.25, 4.75, 14.13], [0.01, 4.76, 16.35], [-6.71, 9.48, 16.38], [-6.72, 6.35, 16.39], [-0.0, 1.58, 16.32], [-6.7, 7.87, 18.74], [-0.02, 0.05, 18.52], [0.02, 3.14, 18.44], [2.25, 4.7, 18.5], [-4.48, 4.78, 7.39], [-2.24, 3.15, 7.39], [2.24, 6.34, 7.57], [-0.0, 7.92, 7.57], [-2.24, 1.59, 9.67], [-0.0, 6.34, 9.67], [-4.49, 3.18, 9.63], [-2.24, 4.75, 9.63], [-4.48, 4.76, 11.89], [-2.24, 3.17, 11.89], [2.24, 6.34, 11.89], [0.0, 7.93, 11.89], [-2.25, 1.58, 14.14], [0.01, 6.35, 14.15], [-0.01, 9.51, 14.1], [-2.23, 4.76, 14.12], [-4.49, 4.77, 16.28], [-2.25, 3.18, 16.38], [2.24, 6.35, 16.39], [-0.01, 7.93, 16.37], [-2.26, 1.67, 18.71], [-0.01, 6.3, 18.64], [-4.51, 3.28, 18.44], [-2.21, 4.69, 18.52], [-2.62, 9.77, 32.97], [-6.33, 9.29, 32.96], [0.01, 1.6, 32.56], [-6.71, 6.35, 32.56], [-4.54, 11.81, 31.51], [0.08, 4.08, 31.51], [-7.27, 7.95, 29.96], [-1.68, 1.58, 29.96], [-4.47, 9.53, 30.07], [2.25, 4.77, 30.07], [-4.45, 7.18, 28.63], [-4.49, 11.88, 28.63], [1.69, 6.36, 27.25], [-6.16, 9.52, 27.25], [0.01, 1.6, 27.25], [-6.71, 6.35, 27.25], [-4.48, 11.91, 25.85], [-4.47, 7.15, 25.85], [-7.28, 7.93, 24.5], [-6.15, 4.78, 24.49], [-4.47, 9.53, 24.41], [2.25, 4.77, 24.43], [-4.58, 7.07, 23.08], [-4.36, 12.01, 23.1], [-2.55, 9.66, 21.7], [-6.37, 9.42, 21.74], [0.01, 1.59, 20.73], [-6.7, 6.35, 21.07], [-4.57, 11.43, 20.52], [-4.38, 7.65, 20.48], [1.86, 6.6, 32.97], [-1.84, 6.12, 32.96], [-4.47, 4.77, 32.56], [-2.23, 3.18, 32.56], [-0.05, 8.64, 31.51], [-4.4, 7.25, 31.51], [-2.78, 4.78, 29.96], [-6.17, 4.75, 29.96], [0.01, 6.36, 30.07], [-2.23, 7.94, 30.07], [0.03, 4.01, 28.63], [-0.01, 8.71, 28.63], [-2.79, 9.53, 27.25], [-1.68, 6.35, 27.25], [-4.47, 4.77, 27.25], [-2.23, 3.18, 27.25], [0.01, 8.73, 25.85], [0.01, 3.98, 25.85], [-2.81, 4.76, 24.5], [-1.67, 1.61, 24.51], [0.0, 6.35, 24.42], [-2.23, 7.94, 24.42], [-0.11, 3.88, 23.12], [0.12, 8.8, 23.09], [1.91, 6.45, 21.76], [-1.93, 6.2, 21.72], [-4.47, 4.76, 20.82], [-2.24, 3.16, 21.09], [-0.08, 8.19, 20.5], [0.09, 4.47, 20.55]], "largest_force_eV_per_A": 0.036}, "run_times": ["structure search with the learned potential PET-MAD and D3 (132 atoms): 185 s on 16 vCPUs (AMD EPYC).", "r²SCAN+rVV10 relaxation of a slab in our DFT code, 7 runs (60 to 132 atoms): 51 to 495 s each on 16 vCPUs (AMD EPYC, Intel Xeon).", "r²SCAN+rVV10 single point of a slab in our DFT code, 7 runs (60 to 132 atoms): 50 to 773 s each on 16 vCPUs (AMD EPYC, Intel Xeon)."]}